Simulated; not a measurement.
{"formula": "Sr3BN3", "space_group": "P4/mmm", "property": "point defect", "of": {"defect": "N vacancy", "site": ["N", "1c", 0.5, 0.5, 0]}, "method": {"name": "HSE06 supercell at one k-point, with the atoms held where r²SCAN left them after a search in PBEsol, and corrected for its size", "program": "VASP 6.6.1, with our DFT code for the band gap and the permittivities, and pydefect 0.10.1 for the correction", "known_error": "Seven anion vacancies' levels were 0.5 eV from measured ones on average."}, "notes": ["A shallow level's depth isn't the hybrid's own, since the model takes its mass and permittivity from the study in r²SCAN."], "caution": "Some of these results are doubtful; see the notes after them.", "values": {"host_band_gap_eV": 1.33, "stable_charges": [2, 1, 0], "further_charges_may_be_stable": true, "transition_levels": [{"charges": "+2/+1", "above_valence_band_eV": 0.82, "below_conduction_band_eV": 0.51}, {"charges": "+1/0", "above_valence_band_eV": 1.31, "below_conduction_band_eV": 0.01, "kind": "shallow donor"}]}, "structure": {"cell": {"a": 3.825, "c": 8.395}, "sites": [["Sr", "1a", 0, 0, 0], ["Sr", "2h", 0.5, 0.5, 0.2858], ["B", "1b", 0, 0, 0.5], ["N", "1c", 0.5, 0.5, 0], ["N", "2g", 0, 0, 0.3392]], "relaxed_in": "r²SCAN", "starting_structure": "a calculated one from the Open Quantum Materials Database"}, "ground_state": {"method": "r²SCAN", "program": "our DFT code", "energy_above_hull_meV_per_atom": 0, "magnetic_order": "none"}, "notes_on_the_results": {"notes": ["Charges from +3 to +1 were calculated, in a supercell of 56 atoms whose images lie 10.8 Å apart. There, at one mean-value k-point, away from Γ, VASP relaxed seven defect structures with PBEsol, and then, with r²SCAN, the best at each charge that the defect held. A relaxation stops, often at its first step in the second functional, once it is predicted to gain under 4 meV more in the first or 8 meV in the second, and that gain is counted. One that runs out of steps may have up to 50 meV left. The size correction (after Kumagai and Oba) uses a static permittivity of 17 to 21 by axis. Of two sites it is on the one that is lowest at a charge of +3, by 2.31 eV in PBEsol. Its other charges were started only there, and on another site its levels may differ.", "VASP then ran HSE06 on two of the defect's structures and on the perfect cell, with the atoms held. Those are the states that were stable in r²SCAN or might become so, and the hybrid hasn't tested any other charge. The valence-band top is the perfect cell's highest level, moved by r²SCAN's step from its k-point to the true top, and the gap of 1.3 eV is HSE06's by our DFT code.", "As the Fermi level rises through the gap, the defect's charge goes from +2 to +1, then 0. (+2/+1) lies 0.82 eV above the valence-band top and 0.51 eV below the conduction-band bottom. (+1/0) is shallow: no supercell had that charge, and a hydrogen-like model with a calculated band mass of 0.33 free-electron masses binds it by roughly 0.012 eV. No negative state was found to be stable in the gap.", "Counting from the valence-band top, the study from r²SCAN's energies, in the same gap, has (+2/+1) at 0.91 eV; (+1/0) shallow, about 0.012 eV from the conduction-band bottom by a hydrogen-like model.", "At a charge of +2, with one unpaired electron and 37% of the atoms' spin on two Sr, its 6 nearest Sr (at first 2.40 to 2.70 Å away) move about 0.15 Å outwards. At a charge of +1, its 6 nearest Sr (at first 2.40 to 2.70 Å away) move about 0.1 Å outwards.", "No run was made at a charge of 0, so a deeper state there isn't ruled out. No run was made at a negative charge, since the search stops where PBEsol shows no level of the defect's own for more electrons, so such a state isn't ruled out.", "The remaining notes are on the crystal's structure and ground state.", "At its size, the gap in r²SCAN is typically 20 to 40% too narrow, by our tests, and can be under half the real one."]}, "run_times": {"this_property": ["Our DFT code, r²SCAN single point (7 atoms, 72 k-points): 6 s on 4 vCPUs (Intel Xeon).", "Our DFT code, HSE06 single point (7 atoms, 128 k-points): 18 s on 16 vCPUs (Intel Xeon).", "Our DFT code, r²SCAN single point with band energies (7 atoms, 144 k-points, bands at 4 k-points): 8 s on 4 vCPUs (Intel Xeon).", "Our DFT code, r²SCAN DFPT Γ-point phonons, permittivity and Born charges with their ground state (7 atoms, 192 k-points, 605-point k-mesh for the density and further k-points of its own for the field's response): 23 s on 16 vCPUs (AMD EPYC).", "pydefect, finite-size charge corrections, 12 runs: 2 to 4 s each on 4 vCPUs (Intel Xeon), summing to 28 s.", "Its runs, timed or not, include those on the perfect crystal, and the semilocal search for the defect's structures."]}}